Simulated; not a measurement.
{"formula": "RaVN2", "space_group": "Cmce", "property": "spin–orbit splittings at the band edges", "method": {"name": "r²SCAN with spin–orbit coupling", "program": "dft", "known_error": "In our tests on 11 semiconductors with no atom heavier than tellurium, r²SCAN's split-off energies were typically 5% under the measured ones (in Carrier and Wei, arXiv:cond-mat/0403409), while its gaps are usually too narrow, and its spin splittings have had only one test against measurement (Sakano et al., arXiv:1205.3005)."}, "notes": ["The bands, and so the gap, were made self-consistent with spin–orbit coupling, with no atom moved.", "The crystal has an inversion, which with time reversal keeps every level twofold, so no band's spins are split.", "Coordinates of k are in the reciprocal axes of the conventional cell.", "The remaining notes are on the crystal's structure and ground state.", "Nearly all the compounds of Ra from which the hull is built are copies of like elements' compounds, so a missing competing phase is likelier than usual."], "caution": "The crystal's structure or ground state is in some doubt; see the notes after the results.", "values": {"r²SCAN_gap_without_the_coupling_eV": 0.17, "r²SCAN_gap_with_the_coupling_eV": 0.18, "valence_top_at": "Γ", "conduction_bottom_at": "near k = (0.33, 0, 0.06)", "valence_spin_splitting_meV": 0, "valence_spin_splitting_coefficient_α_eV_Å": 0, "conduction_spin_splitting_meV": 0, "conduction_spin_splitting_coefficient_α_eV_Å": 0}, "structure": {"cell": {"a": 5.883, "b": 12.018, "c": 7.91}, "sites": [["Ra", "8f", 0, 0.1669, 0.0693], ["V", "8f", 0, 0.0516, 0.641], ["N", "8e", 0.25, 0.3933, 0.25], ["N", "8f", 0, 0.1032, 0.4176]], "relaxed_in": "r²SCAN", "starting_structure": "a guess, made by putting other elements into another crystal's structure, with its cell estimated from like compounds, by learned potentials and a fit to DFT's volumes"}, "ground_state": {"method": "r²SCAN", "program": "dft", "energy_above_hull_meV_per_atom": 13, "magnetic_order": "none"}, "notes_on_the_results": {"notes": ["Without the coupling, neither edge is a threefold level that lies clear of the other bands, so no split-off energy is given.", "The remaining notes are on the crystal's structure and ground state.", "In r²SCAN, a gap as narrow as this crystal's is often half the real one, or less."]}, "run_times": {"this_property": ["r²SCAN+SOC single point with band energies (16 atoms, 72 k-points, with a search for the band edges over many further k-points): 8.3 min on 16 vCPUs (Intel Xeon)."]}}